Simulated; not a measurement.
{"formula": "NbRuGe", "space_group": "Ima2", "property": "electric field gradients and quadrupole couplings", "method": {"name": "r²SCAN", "program": "dft", "known_error": "In our tests on 74 crystals, 83 quadrupole couplings of various elements lay typically 10% from the measured ones, and within 25% four times in five, though small ones can be far off."}, "notes": ["The gradients are for atoms at rest. Vzz is the tensor's principal value of largest size. A coupling is the size of eQVzz/h, for the isotope's tabulated quadrupole moment Q (Stone, IAEA, INDC(NDS)-0833, 2021). A site's number counts its element's sites in the structure's order."], "values": {"sites": {"Nb1": {"Vzz_1e21_V_per_m2": -3.06, "asymmetry": 0.33, "Vzz_axis": "at 86° to its shortest bond (to Ge)", "isotope": "93Nb", "quadrupole_coupling_size_MHz": 23.7, "highest_NQR_line_MHz": 3.91}, "Nb2": {"Vzz_1e21_V_per_m2": -2.27, "asymmetry": 0.55, "Vzz_axis": "at 56° to its shortest bond (to Ge)", "isotope": "93Nb", "quadrupole_coupling_size_MHz": 17.6, "highest_NQR_line_MHz": 2.86}, "Nb3": {"Vzz_1e21_V_per_m2": -6.16, "asymmetry": 0.38, "Vzz_axis": "at 63° to its shortest bond (to Ge)", "isotope": "93Nb", "quadrupole_coupling_size_MHz": 47.7, "highest_NQR_line_MHz": 7.85}, "Ru1": {"Vzz_1e21_V_per_m2": -1.69, "asymmetry": 0.62, "isotope": "101Ru", "quadrupole_coupling_size_MHz": 18.8, "highest_NQR_line_MHz": 5.31}, "Ru2": {"Vzz_1e21_V_per_m2": 2.65, "asymmetry": 0.31, "isotope": "101Ru", "quadrupole_coupling_size_MHz": 29.5, "highest_NQR_line_MHz": 8.7}, "Ge1": {"Vzz_1e21_V_per_m2": 5.87, "asymmetry": 0.63, "isotope": "73Ge", "quadrupole_coupling_size_MHz": 27.8, "highest_NQR_line_MHz": 4.49}, "Ge2": {"Vzz_1e21_V_per_m2": 1.1, "asymmetry": 0.51, "isotope": "73Ge", "quadrupole_coupling_size_MHz": 5.22, "highest_NQR_line_MHz": 0.851}}}, "structure": {"cell": {"a": 7.42, "b": 11.278, "c": 6.597}, "sites": [["Nb", "4b", 0.25, 0.0011, 0], ["Nb", "4b", 0.25, 0.23, 0.3498], ["Nb", "4b", 0.25, 0.6922, 0.8832], ["Ru", "4a", 0, 0, 0.3372], ["Ru", "8c", 0.0449, 0.6228, 0.2078], ["Ge", "4b", 0.25, 0.0421, 0.5876], ["Ge", "8c", 0.0051, 0.6669, 0.5822]], "relaxed_in": "r²SCAN", "starting_structure": "a calculated one from the Alexandria database"}, "ground_state": {"method": "r²SCAN", "program": "dft", "energy_above_hull_meV_per_atom": 0, "magnetic_order": "none"}, "notes_on_the_results": {"notes": ["By Löwdin's projections, Nb1's d orbitals hold 4.26 electrons, and dxy + dx²−y² − (dxz + dyz)/2 − dz² is +0.08, with z along the axis of Vzz; Nb2's d orbitals hold 4.31 electrons, and dxy + dx²−y² − (dxz + dyz)/2 − dz² is −0.05, with z along the axis of Vzz; Nb3's d orbitals hold 4.19 electrons, and dxy + dx²−y² − (dxz + dyz)/2 − dz² is −0.05, with z along the axis of Vzz. These counts move charge from anions to cations, so they compare only between sites with like neighbours, and to about 0.03 electron. A positive imbalance makes Vzz more positive, but uneven p orbitals, which aren't counted, often outweigh it.", "At Ru1, Ru2, Ge1 and Ge2, a coarser mesh of k-points may change the gradient by up to a quarter, or by 0.04 × 10²¹ V/m² where it is small."]}, "run_times": {"this_property": ["r²SCAN single point with electric field gradients, 2 runs (18 atoms): 25 s (384 k-points) and 72 s (720 k-points) on 16 vCPUs.", "r²SCAN single point (18 atoms, 384 k-points): 51 s on 16 vCPUs (AMD EPYC).", "Together these used 39 vCPU-minutes."]}}